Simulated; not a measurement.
{"formula": "KInS2", "space_group": "C2/c", "property": "relaxed structure and ground state", "method": {"name": "revPBE+D3", "program": "dft", "in_general": "The crystal is relaxed with density functional theory in a plane-wave PAW code, using revPBE+D3, with spin. That is revPBE, a GGA functional, with the D3(BJ) correction for dispersion forces. DFT starts from a learned potential's guess (PET-MAD or PET-OMat) where that lies near the starting structure, and from the starting structure too where the guess goes far. A few collinear magnetic orders are tried wherever a moment survives, and the relaxation keeps the starting symmetry unless such an order lowers it. All this is at 0 K, for perfectly ordered crystals, without zero-point energy, spin–orbit coupling or a Hubbard U."}, "structure": {"cell": {"a": 10.959, "b": 10.961, "c": 14.929, "beta": 98.29}, "sites": [["K", "8f", 0.0214, 0.17, 0.3847], ["K", "8f", 0.2292, 0.4185, 0.119], ["In", "8f", 0.1041, 0.2006, 0.6524], ["In", "8f", 0.1443, 0.4491, 0.8445], ["S", "4e", 0, 0.4128, 0.25], ["S", "4e", 0, 0.9362, 0.25], ["S", "8f", 0.0513, 0.3162, 0.9492], ["S", "8f", 0.2036, 0.0665, 0.5514], ["S", "8f", 0.2391, 0.1723, 0.2557]], "relaxed_in": "revPBE+D3", "starting_structure": "a measured one from the Crystallography Open Database", "before_relaxation": {"space_group": "C2/c", "cell": {"a": 11.003, "b": 10.995, "c": 15.021, "beta": 100.6}, "sites": [["K", "8f", 0.0342, 0.1874, 0.384], ["K", "8f", 0.2168, 0.4382, 0.1165], ["In", "8f", 0.1004, 0.1885, 0.6552], ["In", "8f", 0.1478, 0.4361, 0.8448], ["S", "4e", 0, 0.4284, 0.25], ["S", "4e", 0, 0.9487, 0.25], ["S", "8f", 0.0485, 0.3129, 0.9464], ["S", "8f", 0.2017, 0.0643, 0.5557], ["S", "8f", 0.2403, 0.1879, 0.2494]]}}, "values": {"volume_Å3_per_atom": 27.73, "density_g_per_cm3": 3.26, "formation_energy_eV_per_atom": -1.014, "band_gap_eV": 2.28, "least_direct_gap_eV": 2.28, "magnetic_order": "none"}, "measured": ["Measured at an unlisted temperature: a = 11.003 Å, b = 10.995 Å, c = 15.021 Å and β = 100.60° (Eisenmann and Hofmann, Zeitschrift für Kristallographie 195, 318, 1991; COD 8104474). The relaxed volume is 0.7% smaller. In the measured cell, the relaxed fractional coordinates put every atom within 0.26 Å of its measured place."], "notes_on_the_results": {"notes": ["Relaxed KInS₂: space group C2/c, 32 atoms in the primitive cell, 27.73 Å³ per atom, 3.26 g/cm³", "Neighbours: K1 has 7 S (6 at 3.15 to 3.32 and 1 at 3.79 Å) [1 more S at 4.18 Å]. K2 has 7 S at 3.17 to 3.76 Å [1 more S at 4.25 Å]. In1 and In2 have 4 S at 2.46 to 2.49 Å [InS₄ tetrahedron, angles 102 to 116°]. S1, S2 and S5 have 2 In at 2.47 to 2.49 Å (105 to 106° apart) and 4 K at 3.24 to 3.40 Å. S3 and S4 have 2 In at 2.46 to 2.47 Å (103 to 104° apart) and 3 K (2 at 3.15 to 3.19 and 1 at 3.76 to 3.79 Å). The shortest In–In distance is 3.86 Å, K–In 3.86 Å and K–K 3.86 Å.", "Formation energy: −1.014 eV per atom, from bcc K (space group Im-3m), fcc In (space group Fm-3m, not its usual form) and orthorhombic S₈ (space group Fddd).", "Magnetism: no moments survive from a start with parallel spins.", "Band gap (revPBE+D3): 2.28 eV, direct, at Γ."]}, "run_times": {"this_calculation": ["The learned potential PET-MAD, first guess at the structure, which DFT may not use (32 atoms): 13 s on 4 vCPUs (AMD EPYC).", "revPBE+D3 single point (32 atoms, 12 k-points, spin-polarised): 57 s on 4 vCPUs (Intel Xeon).", "revPBE+D3 single point (32 atoms, 48 k-points): 11 s on 16 vCPUs (AMD EPYC).", "revPBE+D3 relaxation (32 atoms, 12 k-points, 9 steps): 24 s on 16 vCPUs (AMD EPYC).", "revPBE+D3 single point with band energies (32 atoms, 16 k-points, bands at 51 k-points): 30 s on 16 vCPUs (AMD EPYC).", "revPBE+D3 single point with band energies (32 atoms, 16 k-points, bands at 5 k-points): 27 s on 4 vCPUs (Intel Xeon).", "s-dftd3, D3 dispersion energies at several volumes (32 atoms): 1 s on 4 vCPUs (AMD EPYC).", "Together these used 24 vCPU-minutes."]}}